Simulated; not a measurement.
{"reaction": "SeH(NEt2) → SeH2 + EtN=CHMe", "what": "β-Hydride elimination from NEt2 in (diethylamido)hydridoselenium, in the gas", "ligands": {"NEt2": "diethylamido"}, "about": "Each species is calculated as one uncharged molecule in vacuum, in its lowest form found, whatever its form in a real solid, liquid or vapour. Molecules are chosen to fill series, and some have never been made.", "series": ["β-Hydride elimination from NEt2 in MH(NEt2), in the gas", "β-Hydride elimination from X in SeHX, in the gas"], "method": {"program": "The DFT code, in Gaussian basis sets, with all electrons and scalar relativity (X2C).", "structures": "Shapes, conformers and spins were searched with the learned potential OrbMol-v2. The lowest few of each spin were then relaxed in PBE0-D3(BJ), which also gave the harmonic vibrations. That used x2c-TZVPPall on C and H, and the energies' basis on other atoms.", "energies": "Single points on those structures, each with a search for lower electronic states, in x2c-TZVPPall (quadruple zeta from K on) with added diffuse functions, and with no counterpoise correction. Open shells are unrestricted, and so is a singlet where that lowers it. Each species has the spin that is lowest in ωB97M-V, which is the main method. ωB97M(2) is a double hybrid.", "CCSD(T)": "On restricted Hartree–Fock orbitals, in x2c-TZVPPall, plus MP2's change on going to x2c-QZVPPall with added diffuse functions. Hf to Hg instead have cc-pwCVTZ-PP and cc-pwCVQZ-PP, with core potentials. The valence is correlated, with any shells just under it, and the rest is frozen. It isn't extrapolated to a complete basis.", "thermal_terms": "An ideal gas at 1 bar, of rigid rotors with PBE0-D3(BJ)'s unscaled harmonic vibrations. The entropy of modes under about 100 cm⁻¹ is damped by Grimme's formula. Only one conformer counts, so entropies and free energies of floppy molecules are rough. All the methods share these terms, and the spin–orbit shift.", "charges_and_bond_orders": "Intrinsic charges and spin populations come from the DFT code's own form of intrinsic atomic orbitals, and bond orders are Wiberg–Mayer indices in similar orbitals.", "spin_orbit_coupling": "Only degenerate radicals' first-order lowering is counted, from their PBE0 orbitals, or for a free atom from the DFT code's built-in PBE atom."}, "check_against_measurements": "This kind of step is unchecked, as the check had no such case. On 16 measured enthalpies of reductive elimination (of H2, CH4, SiH4 or a halogen, mostly from groups 13 and 14), ωB97M-V is off by a mean of 11 kJ/mol (3.7%), and passes the marks that were set beforehand.", "check_of_the_search": "Of 139 random reactions that were searched again, with 2.5 times the effort and other random starts, 0 of 263 species and 2 of 32 saddles came out over 4 kJ/mol lower. The largest fall in a barrier was 41 kJ/mol (13%). The reaction enthalpies moved by a mean of 0.1 kJ/mol (0.04%). That leaves out 1 whose repeat hadn't ended.", "products_less_reactants": {"enthalpy_at_298_K_kJ_per_mol": {"ωB97M-V": -0.1, "PBE0-D3(BJ)": 8.6, "r²SCAN-D4": -1.5, "ωB97M(2)": 3.0, "CCSD(T)": -0.9}, "agreement": "The 5 values leave its sign open, as at least one is within 4 kJ/mol of zero. They span 10 kJ/mol.", "its_parts_kJ_per_mol": {"ωB97M-V electronic energy": 16.4, "spin–orbit shift": 0.0, "PBE0-D3(BJ) zero-point energy": -21.1, "heating to 298 K": 4.6}, "PBE0-D3(BJ)_entropy_at_298_K_J_per_mol_K": 172, "ωB97M-V_Gibbs_energy_at_1_bar_kJ_per_mol": {"298 K": -51, "500 K": -87, "700 K": -121}, "D3(BJ)_dispersion's_part_of_PBE0's_value_kJ_per_mol": 13.5}, "barrier": {"path": "One step, in the reactant's spin, in which a hydrogen moves from the ligand's β carbon to the centre, through a four-membered ring. No other mechanism was searched, and one may be faster.", "no_result": "The learned potential OrbMol-v2 found a saddle point, but neither PBE0-D3(BJ) nor ωB97M-V gave one from it that joins these reactants and products. That doesn't show that there is none."}, "species": [{"species": "SeH(NEt2)", "name": "(diethylamido)hydridoselenium", "formula": "C4H11NSe", "spin": "singlet", "starts_relaxed": {"by the learned potential": 36, "by DFT, until clearly higher": 3}, "in_PBE0-D3(BJ)": {"bonds_to_the_centre": [{"ligand": "H", "count": 1, "distances_Å": {"Se–H": 1.487}, "bond_order": 0.94, "relaxed_force_constant_N_per_m": 302, "ligand's_intrinsic_charge_e": 0.02}, {"ligand": "NEt2", "count": 1, "distances_Å": {"Se–N": 1.846}, "bond_order": 0.96, "relaxed_force_constant_N_per_m": 277, "ligand's_intrinsic_charge_e": -0.16}], "angles_degrees": {"H–Se–N": [98]}, "centre's_charge_e": {"intrinsic": 0.14, "Bader": 0.45}, "dipole_moment_D": 1.37, "highest_filled_level_eV": -6.62, "orbital_gap_eV": 6.35, "zero_point_energy_kJ_per_mol": 384.7, "entropy_at_298_K_J_per_mol_K": 378, "strongest_harmonic_infrared_bands_[cm⁻¹,km/mol]": [[1400, 37], [2280, 55], [2954, 115], [3057, 67], [3132, 43]], "atoms_Å": "Se 0.000 0.000 0.000; H 0.119 1.459 -0.263; C 2.892 -0.495 1.387; C 2.770 0.005 -0.035; N 1.608 -0.522 -0.740; C 1.687 -0.293 -2.178; C 0.689 -1.101 -2.974; H 3.817 -0.124 1.833; H 2.058 -0.155 2.002; H 2.909 -1.585 1.407; H 2.782 1.108 -0.054; H 3.645 -0.325 -0.604; H 1.588 0.779 -2.417; H 2.700 -0.584 -2.475; H 0.804 -2.165 -2.761; H 0.849 -0.942 -4.042; H -0.336 -0.815 -2.738"}}, {"species": "SeH2", "name": "selenium dihydride", "formula": "H2Se", "spin": "singlet", "starts_relaxed": {"by the learned potential": 8, "by DFT, until clearly higher": 3}, "in_PBE0-D3(BJ)": {"bonds_to_the_centre": [{"ligand": "H", "count": 2, "distances_Å": {"Se–H": 1.464}, "bond_order": 0.99, "relaxed_force_constant_N_per_m": 351, "ligand's_intrinsic_charge_e": 0.09}], "angles_degrees": {"H–Se–H": [91]}, "centre's_charge_e": {"intrinsic": -0.17, "Bader": 0.18}, "dipole_moment_D": 0.64, "highest_filled_level_eV": -7.11, "orbital_gap_eV": 6.62, "zero_point_energy_kJ_per_mol": 35.6, "entropy_at_298_K_J_per_mol_K": 219, "strongest_harmonic_infrared_bands_[cm⁻¹,km/mol]": [[1059, 2], [2441, 8], [2455, 7]], "atoms_Å": "Se 0.000 0.000 0.000; H -1.178 -0.353 -0.796; H -0.634 1.249 0.429"}}, {"species": "EtN=CHMe", "name": "N-ethylethanimine", "formula": "C4H9N", "smiles": "CC=NCC", "spin": "singlet"}], "run_times": ["search over shapes, conformers and spins, with the learned potential OrbMol-v2, 3 runs (3 to 17 atoms): 10 to 119 s each on 4 vCPUs (AMD EPYC, Intel Xeon).", "PBE0-D3(BJ) relaxations and vibrations, in the DFT code (17 atoms): 185 s on 8 vCPUs (AMD EPYC).", "single points in four functionals, with PBE0's charges and bond orders, in the DFT code (17 atoms): 96 s on 8 vCPUs (AMD EPYC).", "PBE0-D3(BJ) relaxations and vibrations, in the DFT code, 2 runs (3 to 14 atoms): 16 to 23 s each on 4 vCPUs (AMD EPYC).", "single points in four functionals, with PBE0's charges and bond orders, in the DFT code, 2 runs (3 to 14 atoms): 9 to 47 s each on 4 vCPUs (AMD EPYC).", "CCSD(T) in a triple-zeta basis, and MP2 in a quadruple-zeta one, in the DFT code, 2 runs (14 to 17 atoms): 19 to 207 s each on 16 vCPUs (AMD EPYC).", "CCSD(T) in a triple-zeta basis, and MP2 in a quadruple-zeta one, in the DFT code (3 atoms): 4 s on 4 vCPUs (AMD EPYC).", "search for the saddle point, with the learned potential OrbMol-v2 (17 atoms): 360 s on 4 vCPUs (AMD EPYC).", "PBE0-D3(BJ) saddle search and vibrations, in the DFT code (17 atoms): 798 s on 8 vCPUs (AMD EPYC).", "ωB97M-V saddle search, relaxations and vibrations, in the DFT code (17 atoms): 2,391 s on 8 vCPUs (AMD EPYC)."]}